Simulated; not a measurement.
{"formula": "SrRu2Sb2", "space_group": "I4/mmm", "property": "Bader charges", "method": {"name": "r²SCAN, with Bader's analysis of the density", "program": "our DFT code", "known_error": "In our tests on over 100 crystals, our DFT code's and VASP's mean charges of an element differed by 0.01 e in the median, and by about 0.3 e at most, in perchlorates, where our DFT code's match a calculation with all the electrons."}, "notes": ["A Bader charge is not an oxidation state: in a salt it's usually smaller, and in an alloy it also counts how the atoms share the space.", "Our own script averages the atoms' charges, and gives any maximum of the density on a bond between two like atoms of a non-metal or metalloid to those atoms.", "Electrons between the atoms, as in an electride, count as an atom's unless the density has a maximum there.", "The values leave out spin–orbit coupling."], "values": {"mean_charges_e": {"Sr": 1.43, "Ru": -0.56, "Sb": -0.16}, "mean_basin_volumes_Å3": {"Sr": 19.3, "Ru": 21.4, "Sb": 25.7}}, "structure": {"cell": {"a": 4.463, "c": 11.39}, "sites": [["Sr", "2a", 0, 0, 0], ["Ru", "4d", 0, 0.5, 0.25], ["Sb", "4e", 0, 0, 0.3631]], "relaxed_in": "r²SCAN", "starting_structure": "a calculated one from the Materials Project"}, "ground_state": {"method": "r²SCAN", "program": "our DFT code", "energy_above_hull_meV_per_atom": 48, "magnetic_order": "none"}, "run_times": {"this_property": ["Our DFT code, r²SCAN single point with Bader charges (5 atoms, 864 k-points): 16 s on 4 vCPUs (AMD EPYC)."]}}